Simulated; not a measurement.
{"step": "TiO(CH3CH(CH3)O)* → TiO* + CH3CH(CH3)O*", "face": "TiN(100)", "about": "Part of a network of reactions for the thermal atomic layer deposition of TiN on itself. The slab was cut from the crystal at rev-vdW-DF2's lattice (a = 4.230 Å), and is 6.4 Å thick, with its lowest 50% of atoms held and N and Ti outermost. In rev-vdW-DF2 it had the lowest surface energy of 6 endings with the film's own formula, of 6 low-index faces that aren't polar, each in its smallest cell. In rev-vdW-DF2's tests of this slab with Cl, CO and an adatom, a finer k-mesh than the energies' moved an energy of adsorption by up to 0.03 eV (1.4%), a wider cell (where the site was the same) by 0.010 eV (0.5%), and more held layers by 0.12 eV (6.2%), where the percentages are of those energies' mean size. Its low work function can bring the program's warning of density in the vacuum, but 7.5 Å more vacuum moved the energies of NH₃, NH₂ and Br by under 0.001 eV (0.1% of their binding). Vibrations are taken on a rigid slab, so by the reduced mass the stretch of a bond to one of its N, other than H's, can be a quarter or more too low.", "method": "Plane-wave PAW DFT in our DFT code. rev-vdW-DF2 made the structures and vibrations, from starts that learned potentials proposed, and r²SCAN+rVV10, optB88-vdW and RPBE are single points on those structures. optB88-vdW is close kin to rev-vdW-DF2, so their agreement shows little, and RPBE has no dispersion, so it binds large fragments too weakly. A star marks what is adsorbed. Each fragment is alone in its cell on a clean face, where a film that grows is crowded and rough. Energies are electronic, with no zero-point energy unless they say so. The slab is Ti48N48, with its lowest 48 atoms held, in a cell of 1.07 nm² by 25 Å, with a dipole correction. Its k-mesh is 2×2 shifted for structures and 3×3 for energies, which are extrapolated from a Gaussian smearing of 0.2 eV. Each energy had a search for lower electronic states. rev-vdW-DF2's also tested for a magnet, and the other methods have spin only where it found one. Wavenumbers are with the slab held still, so by the reduced mass the stretch of a bond to one of its atoms is too low, by up to about half where that atom is much the lighter. Reactants and products are each at their lowest found, and apart, from runs that aren't among those timed here. Atoms count as bonded within 1.22 times the sum of their covalent radii plus 0.1 Å, and hollows of different stacking aren't told apart.", "search": "The learned potential PET-MAD began 18 scans and 40 guesses with the bonds half made, and refined the lowest, which it also tried at 24 other places. Another learned potential climbed from 32 copies of the lowest tops. DFT tried 3 of the lowest paths, and a lower one may exist. Moves between sites and conformers are taken to be faster than the step. One calculator jumped between all these structures, which is the likely cause of any warning on its trajectory's energy.", "known_errors": ["Against 15 barriers of small molecules on Ru, Rh, Ir and NiAl, derived from measurements (three are those of functionals that match molecular beams, one of them RPBE), the mean absolute error was 0.41 eV (46% of the mean size) in rev-vdW-DF2, 0.50 (55%) in r²SCAN+rVV10, 0.35 (39%) in optB88-vdW and 0.16 (18%) in RPBE. On average rev-vdW-DF2 put the 7 from the gas 0.56 eV (77%) too low, the 5 splittings on the surface 0.29 eV (31%) too low and the 3 recombinations 0.28 eV (22%) too high. In rev-vdW-DF2, 29 differences between them of over 0.2 eV (0.87 on average) were 58% off, and 86% had the right sign. So rev-vdW-DF2 missed our pass mark (0.2 eV and 25%, with differences under 50% off and 85% right in sign). RPBE met it. Trends between faces are barely tested. No measured case had a halogen, a precursor or a large ligand, or was on Mo or a silicide.", "In all 26 whole reactions that were checked against tabulated enthalpies (of metal halides, carbonyls and RuO₄), all four methods put the way from the gaseous precursor to the film too far uphill, by a mean 1.6 to 1.9 eV a molecule (47% to 57% of the mean size). Their spread doesn't show this error, and how it's shared among the steps is unknown.", "A random 162 steps were searched again on PET-MAD alone, about three times as hard and from another seed. In rev-vdW-DF2 its top was over 0.1 eV lower (about 14% of a typical barrier) in 24, and that much higher in 11. Only 10 of the lower ones were converged saddles that lead to the products, and those were at most 0.5 eV lower.", "As a test of the program alone, VASP made r²SCAN+rVV10 single points on the same structures for 1099 steps of smaller fragments without spin. Its barriers differed from our DFT code's by a mean 0.004 eV (0.6% of their mean size), and by at most 0.03."], "outcome": "The top is a saddle that was converged on DFT's forces, with a negative curvature along its mode. DFT relaxations from its two sides gave the structures before and after it. Those could stop at 0.05 eV/Å, so either may be a shelf and no true minimum.", "top_above_the_reactants_eV": {"rev-vdW-DF2": 1.85, "r²SCAN+rVV10": 1.96, "optB88-vdW": 1.86, "RPBE": 1.83, "range": "0.13 eV, 7% of their mean size (0.11 eV without RPBE)"}, "reaction_energy_eV": {"rev-vdW-DF2": 1.43, "r²SCAN+rVV10": 1.52, "optB88-vdW": 1.43, "RPBE": 1.29, "range": "0.23 eV, 16% of their mean size (0.09 eV without RPBE)", "signs": "agree"}, "rates": {"about": "By transition-state theory, at kT/h over the highest in free energy of the top and the two sides, with no tunnelling, diffusion or count of equivalent paths. Where two fragments meet, a constant is per site, and is to be multiplied by both coverages. The adsorbate's atoms vibrate harmonically on a rigid slab, with imaginary modes and those under 50 cm⁻¹ raised to that, which understates the entropy of what is loosely bound.", "°C": [200, 300, 400], "forward": {"rev-vdW-DF2_zero_point_change_to_the_top_eV": -0.03, "rev-vdW-DF2_prefactor_over_the_top_at_300_°C_per_s": "4.3e+12", "log10_rate_constant_per_s": {"rev-vdW-DF2": [-6.8, -3.4, -1.0], "r²SCAN+rVV10": [-7.9, -4.3, -1.7], "optB88-vdW": [-6.8, -3.4, -1.0], "RPBE": [-6.6, -3.2, -0.8], "range": [1.3, 1.1, 0.9], "range_without_RPBE": [1.1, 0.9, 0.7]}}, "backward": {"rev-vdW-DF2_zero_point_change_to_the_top_eV": -0.02, "rev-vdW-DF2_prefactor_over_the_top_at_300_°C_per_s": "2.1e+12", "log10_rate_constant_per_s": {"rev-vdW-DF2": [8.0, 8.7, 9.3], "r²SCAN+rVV10": [7.9, 8.7, 9.2], "optB88-vdW": [8.0, 8.8, 9.3], "RPBE": [6.7, 7.7, 8.4], "range": [1.3, 1.1, 0.9], "range_without_RPBE": [0.1, 0.1, 0.1]}}}, "in_rev-vdW-DF2": {"apart": {"TiO(CH3CH(CH3)O)*": "Ti to 1 N and 4 Ti; O to 1 Ti (×2)", "TiO*": "Ti to 1 N and 4 Ti; O to 1 Ti", "CH3CH(CH3)O*": "O to 1 Ti"}, "along_the_path": {"before": {"eV_against_the_top_on_the_structures_mesh": -1.87, "parting_Ti1–O12_Å": 1.95, "bonded": "Ti to 1 N and 4 Ti; O to 1 Ti (×2)"}, "top": {"eV_against_the_top_on_the_structures_mesh": 0.0, "parting_Ti1–O12_Å": 3.62, "bonded": "Ti to 1 N and 4 Ti; O to 2 Ti; O to 1 Ti"}, "after": {"eV_against_the_top_on_the_structures_mesh": -0.44, "parting_Ti1–O12_Å": 4.91, "bonded": "Ti to 1 N and 4 Ti; O to 1 Ti (×2)"}}, "at_the_top": {"bonds_to_the_slab_Å": {"Ti1–N(s)": [1.89], "Ti1–Ti(s)": [2.8, 2.93, 3.02, 3.05], "O12–Ti(s)": [2.1, 2.5], "O13–Ti(s)": [1.99]}, "own_bonds_Å": {"C2–C6": 1.53, "C6–C8": 1.53, "C6–O12": 1.41, "Ti1–O13": 1.74}, "bader_charge_e": -0.63, "bader_charges_e": {"Ti1": 1.16, "C2": 0.02, "C6": 0.56, "C8": -0.0, "O12": -1.14, "O13": -1.07}, "work_function_eV": {"clean": 3.17, "with_it": 3.29}, "d_band_centre_of_the_bonded_atoms_when_clean_eV": 0.79, "largest_move_of_a_slab_atom_Å": 0.22, "wavenumbers_cm-1": "41i 52 62 74 102 166 180 199 230 250 303 316 381 423 448 523 755 813 889 908 954 1097 1109 1142 1278 1309 1315 1348 1421 1430 1433 1450 2739 2835 2929 2931 2995 2997 3004", "structure_Å": "Ti1 0.00 0.00 1.91; C2 -0.47 -5.07 3.68; H3 -0.76 -5.93 3.05; H4 0.17 -5.45 4.50; H5 -1.38 -4.64 4.11; C6 0.27 -4.03 2.84; H7 1.19 -4.51 2.43; C8 0.70 -2.82 3.67; H9 -0.19 -2.30 4.06; H10 1.29 -2.13 3.02; H11 1.35 -3.09 4.52; O12 -0.54 -3.58 1.79; O13 -0.29 1.71 2.01; Ti(s) 0.48 -2.27 -0.07; Ti(s) -0.33 2.08 0.05; Ti(s) 2.25 0.35 -0.08; Ti(s) -2.08 -0.49 -0.10; N(s) 0.09 -0.10 0.02; Ti(s) -1.13 -4.58 0.03"}}, "run_times": ["a search for a fragment's poses with the learned potential PET-MAD (109 atoms): 928 s on 16 vCPUs (AMD EPYC).", "a search for a step's saddles with the learned potential PET-MAD (109 atoms): 2,112 s on 16 vCPUs (Intel Xeon).", "rev-vdW-DF2 search for a saddle and its ends in our DFT code, with the learned potential PET-MAD choosing the steps, 2 runs (109 atoms): 768 to 1,555 s each on 16 vCPUs (AMD EPYC, Intel Xeon).", "rev-vdW-DF2 relaxation of a slab in our DFT code (96 atoms): 72 s on 16 vCPUs (Intel Xeon).", "rev-vdW-DF2 single point on a slab in our DFT code, with a search for lower electronic states, 3 runs (96 to 109 atoms): 53 to 1,013 s each on 16 vCPUs (AMD EPYC, Intel Xeon).", "r²SCAN+rVV10 single point on a slab in our DFT code, with a search for lower electronic states, 2 runs (96 to 109 atoms): 141 to 224 s each on 16 vCPUs (AMD EPYC).", "optB88-vdW single point on a slab in our DFT code, with a search for lower electronic states, 2 runs (96 to 109 atoms): 53 to 113 s each on 16 vCPUs (AMD EPYC, Intel Xeon).", "RPBE single point on a slab in our DFT code, with a search for lower electronic states, 2 runs (96 to 109 atoms): 44 to 125 s each on 16 vCPUs (AMD EPYC, Intel Xeon).", "searches for saddles and their ends with a learned potential, and not DFT (109 atoms): 31 s on one shared H100.", "rev-vdW-DF2 force constants of an adsorbate by finite differences in our DFT code, 3 runs (109 atoms): 542 to 1,114 s each on 16 vCPUs (AMD EPYC, Intel Xeon)."]}